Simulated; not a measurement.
{"formula": "C2H8AuClN4S2", "space_group": "C2/c", "property": "effective masses", "method": {"name": "r²SCAN+rVV10 without spin–orbit coupling or phonons, as the bare bands' conductivity masses, averaged over each edge's carriers at 300 K", "program": "The DFT code and BoltzTraP2 26.3.1", "known_error": "We have no test on crystals of molecules, whose masses depend strongly on the functional, and whose real carriers often hop as small polarons."}, "notes": ["A carrier's mass is the harmonic mean over directions.", "The distance to the next band is the least at one k-point, among the states within 0.1 eV of the edge.", "Spin–orbit coupling on its heavy atoms can change the masses markedly.", "Values are capped at 50 mₑ. A heavier mass is only rough, and the interpolation's noise can make it far too light.", "Coordinates of k are in the reciprocal axes of the conventional cell.", "The remaining notes are on the crystal's structure and ground state.", "In a crystal of molecules, the gap in r²SCAN+rVV10 was typically 35 to 45% narrower than by G₀W₀ in our tests.", "With spin–orbit coupling a gap in r²SCAN+rVV10 is usually too narrow, so it needn't be nearer the real one than the gap without."], "caution": "The crystal's structure or ground state is in some doubt; see the notes after the results.", "structure": {"cell": {"a": 8.445, "b": 15.812, "c": 6.573, "beta": 100.18}, "sites": [["Au", "4a", 0, 0, 0], ["C", "8f", 0.2518, 0.3618, 0.2778], ["N", "8f", 0.1766, 0.4304, 0.1943], ["N", "8f", 0.2059, 0.2867, 0.1987], ["H", "8f", 0.0984, 0.4248, 0.0575], ["H", "8f", 0.1138, 0.2817, 0.0772], ["H", "8f", 0.2071, 0.4883, 0.2525], ["H", "8f", 0.229, 0.2656, 0.7524], ["S", "8f", 0.0969, 0.1355, 0.5085], ["Cl", "4e", 0, 0.6331, 0.25]], "relaxed_in": "r²SCAN+rVV10", "starting_structure": "a measured one from the Crystallography Open Database"}, "values": {"electron_mass_mₑ": 1.3, "electron_masses_by_direction_mₑ": {"along c": 0.45, "normal to the bc plane": 16, "along b": "over 50"}, "electron_density_of_states_mass_mₑ": 4.3, "effective_density_of_conduction_states_at_300_K_per_cm3": 2.2e+20, "conduction_bottom_at": "zone-boundary point k = (0, 1, 0)", "distance_to_the_next_conduction_band_eV": 0.17, "hole_mass_mₑ": 1.0, "hole_masses_by_direction_mₑ": {"along c": 0.36, "along b": 7.9, "normal to the bc plane": 18}, "hole_density_of_states_mass_mₑ": 2.4, "effective_density_of_valence_states_at_300_K_per_cm3": 9.2e+19, "valence_top_at": "Γ", "distance_to_the_next_valence_band_eV": 0.13}, "ground_state": {"method": "r²SCAN+rVV10", "program": "dft", "energy_above_hull_meV_per_atom": 54, "magnetic_order": "none"}, "notes_on_the_results": {"notes": ["The conduction band comes within 0.02 eV of its bottom at Γ too.", "Electrons, whose edge lies at the zone-boundary point k = (0, 1, 0): 0.45 mₑ along c, 16.4 normal to the bc plane and 69 along b, with a harmonic mean of 1.29. Their band comes within 0.02 eV of that edge at Γ, where the gap counts as direct. Their density-of-states mass, with all bands and valleys, is 4.29 mₑ. At the edge's own wavevector, the next band lies 0.40 eV higher. Among the states within 0.1 eV of the edge, that vertical distance falls to about 0.17 eV.", "The remaining notes are on the crystal's structure and ground state.", "Its cell's c ends 8% shorter than in the measured structure from which it began. The calculation leaves out thermal and zero-point expansion."]}, "run_times": {"this_property": ["r²SCAN+rVV10 single point with band energies, 6 runs (36 atoms, 24 k-points): from 11 s (bands at 46 k-points) to 41 s (bands at 320 k-points) on 16 vCPUs (Intel Xeon), summing to 3.1 min.", "BoltzTraP2, band interpolation and Boltzmann transport (36 atoms, 7 bands, 823 irreducible k-points): 28 s on 4 vCPUs (AMD EPYC).", "Together these used 51 vCPU-minutes."]}}